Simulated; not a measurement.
{"material": "an amorphous solid of 57.5% CaO, 27.7% Al₂O₃, 7.9% SiO₂, 6.9% MgO by moles", "nominal_atomic_percent": {"Al": 19.03, "Ca": 19.76, "Mg": 2.38, "O": 56.12, "Si": 2.72}, "how_its_cells_were_made": "The learned potential PET-MAD-S 1.6 cooled 6 melts of about 98 atoms (starting temperature 3200 to 3700 K) at 70 to 81 K/ps, with its pressure corrected to DFT's, to 45% of their starting temperature, and then to 300 K in a few ps. VASP, in r²SCAN+rVV10 without spin, then relaxed each glass's atoms and volume at 0 K. Springs kept the hot anions from pairing. So fast a quench leaves more disorder than a real glass has, and the composition may really crystallise or unmix.", "cell": "Number 1 of 6. One cell's values scatter about the glass's.", "atoms_in_the_cell": {"Al": 18, "Ca": 19, "Mg": 2, "O": 54, "Si": 3}, "structure": {"method": "A learned potential's quench, last relaxed in r²SCAN+rVV10 by our DFT code.", "cubic_cell_side_angstrom": 10.845, "positions_angstrom": {"Al": [[9.7, 1.1, 10.43], [10.22, 7.44, 4.67], [6.86, 0.14, 6.09], [6.63, 3.01, 4.46], [9.8, 0.32, 7.53], [5.25, 6.78, 8.06], [7.51, 4.8, 8.38], [3.79, 7.41, 10.67], [3.55, 4.05, 4.32], [10.41, 10.56, 4.66], [10.05, 5.79, 6.66], [10.68, 6.47, 1.77], [2.51, 9.82, 3.85], [2.49, 7.61, 2.64], [5.15, 6.45, 2.58], [0.36, 8.36, 7.05], [4.17, 2.02, 10.46], [2.98, 4.99, 9.18]], "Ca": [[8.2, 1.29, 2.65], [1.44, 1.09, 1.85], [4.09, 9.85, 8.34], [1.53, 2.07, 9.2], [10.04, 9.3, 1.34], [6.74, 1.14, 9.0], [8.76, 2.88, 6.52], [6.79, 6.01, 5.35], [2.83, 6.91, 6.26], [8.21, 8.4, 7.16], [10.11, 5.67, 9.69], [0.87, 2.37, 4.71], [4.68, 1.56, 3.01], [7.04, 3.85, 0.8], [7.58, 8.79, 3.26], [4.21, 9.97, 1.15], [4.53, 2.53, 7.23], [2.6, 4.45, 1.41], [1.05, 8.88, 9.75]], "Mg": [[5.03, 8.84, 4.98], [6.93, 6.84, 0.0]], "O": [[10.42, 2.5, 2.81], [3.6, 1.14, 9.05], [5.44, 0.47, 7.05], [1.96, 9.29, 2.21], [2.66, 6.11, 10.46], [2.84, 8.13, 4.32], [1.24, 0.13, 4.18], [8.08, 10.84, 7.4], [6.24, 5.82, 1.46], [6.94, 9.4, 5.36], [0.05, 4.17, 6.06], [0.87, 3.07, 0.57], [1.98, 2.52, 6.95], [3.17, 8.97, 10.29], [6.56, 2.79, 2.74], [5.29, 7.22, 9.77], [9.97, 1.58, 8.76], [6.55, 10.51, 1.91], [9.98, 4.89, 1.4], [7.73, 8.52, 0.75], [3.26, 3.53, 10.09], [4.15, 10.38, 3.83], [7.75, 4.15, 5.04], [5.84, 2.34, 10.61], [10.52, 9.71, 8.06], [0.24, 0.17, 0.13], [1.45, 4.77, 8.24], [6.86, 6.29, 7.61], [7.84, 5.33, 10.02], [4.09, 5.47, 7.94], [8.32, 0.07, 10.77], [10.16, 7.15, 7.93], [2.65, 2.9, 3.34], [10.37, 9.02, 5.5], [9.87, 7.49, 2.97], [10.17, 0.97, 5.9], [9.15, 4.73, 7.77], [0.57, 6.78, 5.79], [1.45, 6.25, 2.36], [5.85, 7.42, 3.83], [9.4, 10.36, 3.26], [6.82, 3.24, 7.91], [4.94, 3.19, 4.99], [9.14, 2.5, 0.58], [2.0, 8.5, 7.61], [3.52, 1.26, 1.08], [2.6, 4.66, 5.69], [4.01, 5.31, 3.24], [10.66, 7.41, 0.28], [7.27, 1.44, 4.98], [4.0, 7.52, 1.63], [8.88, 6.73, 5.56], [4.82, 7.98, 6.84], [5.89, 10.07, 10.2]], "Si": [[7.07, 9.99, 0.44], [10.34, 3.3, 1.4], [1.52, 4.05, 6.77]]}}, "density": {"method": "The volume that VASP's r²SCAN+rVV10 gave after the learned potential's quench.", "known_error": "It was 4% from the measured density (root mean square) in 45 oxide glasses and dense films.", "g_per_cm3": 2.92}, "thermal_conductivity": {"method": "Calculated by the harmonic theory of Allen and Feldman, in r²SCAN+rVV10 without spin, by our plane-wave PAW DFT code. That relaxed the cell's atoms again at its volume, to 0.003 eV/Å, and found its force constants by perturbation theory, at 500 eV and Γ. They were interpolated to 4×4×4 wavevectors, with the long-ranged forces of the Born charges. A mode's diffusivity sums its couplings to the others by the heat flux, and we gave that sum's delta function a Gaussian's standard deviation of 1.2 meV, which is four spacings of the lower half of the modes. The modes have Bose–Einstein statistics, and the structure is frozen at every temperature. Anharmonicity, the long free paths of sound waves, any electrons' heat and a film's interfaces are left out.", "known_error": "It usually reads low, and it failed its check on films. For about 55 bulk oxide glasses at room temperature, it gave a median 0.8 of the measured value, and 0.65 to 1.1 for eight in ten. About a quarter of those were measured as diffusivities, which we multiplied by our own heat capacities. For 19 oxide and nitride films the median was 0.8 too, but that range was 0.5 to 1.6, and it predicted the changes between one laboratory's films no better than assuming none. In–Zn and In–Ga–Zn oxides read 0.45 to 0.75, and no oxide of Hf or Zr could be checked. Other temperatures are nearly unchecked, and the cold values can be much lower still, as Si₃N₄'s was at 100 K.", "at_300_k_w_per_m_k": 1.0, "along_x_y_and_z_at_300_k_w_per_m_k": [0.913, 1.05, 1.05], "by_temperature_w_per_m_k": {"100 K": 0.504, "150 K": 0.711, "200 K": 0.848, "250 K": 0.94, "300 K": 1.0, "400 K": 1.08, "500 K": 1.13, "600 K": 1.15}}, "dielectric_response": {"method": "Perturbation theory in r²SCAN+rVV10 by our DFT code, on a shifted 2×2×2 mesh, with the ions' part from the harmonic modes at Γ. One soft mode can dominate that part in a cell.", "known_error": "These weren't themselves checked against measurements. In 356 oxide cells both constants were a median 2% above those of a method in VASP, whose static constant erred by about 25% against measured oxides. That one was 1.6 to 1.8 times too high for five of nine films with much La or Zr, and only 0.4 to 0.6 of the four highest measured constants, those of Nb₂O₅, SrTa₂O₆, LaLuO₃ and a bismuth borate.", "electronic_dielectric_constant": 2.85, "static_dielectric_constant": 9.51, "mean_born_charges_e": {"Al": 2.48, "Ca": 2.33, "Mg": 1.96, "O": -1.88, "Si": 2.84}}, "run_times": ["r²SCAN+rVV10 relaxation, perturbation theory with a field and Allen–Feldman sums in our DFT code (96 atoms): 451 s on 16 vCPUs (AMD EPYC)."]}